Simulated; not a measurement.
{"formula": "CaSn(BO3)2", "space_group": "R-3", "property": "Seebeck coefficient against doping and temperature", "of": {"carriers": "electrons"}, "method": {"name": "Boltzmann equation at a constant relaxation time, on r²SCAN's bands with spin–orbit coupling", "program": "The DFT code and BoltzTraP2 26.3.1"}, "notes": ["BoltzTraP2 interpolated the bands from 301 k-points that symmetry leaves distinct, and misses further points near the edges by about 1 meV.", "Each mass is that of one parabolic band with as many electrons and the same conductivity or Seebeck coefficient.", "The values without an axis are for grains of all orientations side by side.", "While one sign of carrier conducts, the coefficient depends on how the relaxation time changes with energy, and not on its length. The second set of values has scattering in proportion to the density of states, which in doped crystals missed measurements by more, nearly always falling short, and sometimes had the wrong sign.", "The highest power factor is sought among the dopings of 10¹⁷ to 10²¹ per cm³ that give the coefficient the carriers' own sign, and leave the Fermi level within 0.5 eV of the gap.", "Doping only moves the Fermi level in the static crystal's bands, which is crude at 10²¹ per cm³. Phonon drag and polarons are left out, and whether the crystal can be so doped or so heated isn't calculated.", "The remaining notes are on the crystal's structure and ground state.", "The gap in r²SCAN is typically 20 to 30% too narrow, by our tests."], "caution": "Some of these results are doubtful; see the notes after them.", "structure": {"cell": {"a": 4.868, "c": 16.104}, "sites": [["Ca", "3a", 0, 0, 0], ["Sn", "3b", 0, 0, 0.5], ["B", "6c", 0, 0, 0.2396], ["O", "18f", 0.0292, 0.7331, 0.2419]], "relaxed_in": "r²SCAN", "starting_structure": "a measured one from the Crystallography Open Database"}, "values": {"net_doping_per_cm3": [1e+18, 1e+19, 1e+20, 1e+21], "seebeck_coefficient_microvolt_per_K": {"300 K": [-453, -260, -98, -31], "600 K": [-548, -352, -169, -58], "900 K": [-608, -410, -222, -82]}, "seebeck_coefficient_with_scattering_by_density_of_states_microvolt_per_K": {"300 K": [-399, -209, -61, -6], "600 K": [-489, -294, -115, -18], "900 K": [-542, -345, -157, -34]}, "seebeck_coefficient_by_axis_microvolt_per_K": {"a": {"300 K": [-454, -261, -100, -34], "600 K": [-551, -355, -173, -63], "900 K": [-613, -416, -228, -88]}, "c": {"300 K": [-448, -254, -90, 4], "600 K": [-532, -335, -149, -3], "900 K": [-577, -379, -186, -16]}}, "conductivity_over_relaxation_time_1e18_per_ohm_m_s": {"300 K": [0.039, 0.39, 3.7, 27], "600 K": [0.037, 0.36, 3.5, 26], "900 K": [0.034, 0.34, 3.2, 25]}, "conductivity_over_relaxation_time_by_axis_1e18_per_ohm_m_s": {"a": {"300 K": [0.048, 0.48, 4.6, 36], "600 K": [0.045, 0.45, 4.4, 36], "900 K": [0.043, 0.43, 4.1, 35]}, "c": {"300 K": [0.022, 0.22, 1.9, 7.2], "600 K": [0.019, 0.19, 1.7, 6.7], "900 K": [0.016, 0.16, 1.4, 6.1]}}, "fermi_level_above_the_conduction_band_bottom_eV": {"300 K": [-0.07, -0.01, 0.1, 0.38], "600 K": [-0.2, -0.08, 0.07, 0.37], "900 K": [-0.35, -0.17, 0.03, 0.35]}, "conductivity_mass_in_electron_masses": {"300 K": [0.72, 0.72, 0.76, 1.1], "600 K": [0.77, 0.77, 0.81, 1.1], "900 K": [0.84, 0.84, 0.87, 1.1]}, "seebeck_mass_in_electron_masses": {"300 K": [0.73, 0.73, 0.76, 1.0], "600 K": [0.76, 0.77, 0.79, 0.98], "900 K": [0.81, 0.81, 0.83, 0.96]}, "highest_power_factor_over_relaxation_time_1e10_W_per_m_K2_s": {"300 K": 3.7, "600 K": 10, "900 K": 19}, "doping_at_that_power_factor_per_cm3": {"300 K": 6e+19, "600 K": 2e+20, "900 K": 4e+20}, "seebeck_coefficient_at_that_power_factor_microvolt_per_K": {"300 K": -129, "600 K": -128, "900 K": -129}, "gap_of_these_bands_eV": 4.73}, "ground_state": {"method": "r²SCAN", "program": "dft", "energy_above_hull_meV_per_atom": 0, "magnetic_order": "none"}, "notes_on_the_results": {"notes": ["The bands have a gap of 4.73 eV, against a gap of 4.73 eV without spin–orbit coupling.", "Within 0.3 eV of their bottom, the conduction bands have minima at Γ (one valley)."], "on_the_method": {"known_error": "In our only tests with gaps over 1 eV in r²SCAN, on three oxides and TiCoSb, whose gaps reach 2.2 eV, it fell short of all 14 measured coefficients, typically by a third."}}, "run_times": {"this_property": ["r²SCAN+SOC single point with band energies, 2 runs (10 atoms, 98 k-points): 10 s (bands at 74 k-points) and 41 s (bands at 264 k-points) on 16 vCPUs.", "r²SCAN+SOC single point with band energies (10 atoms, 98 k-points, bands at 3 k-points): 9 s on 4 vCPUs (AMD EPYC).", "BoltzTraP2, band interpolation and Boltzmann transport (10 atoms, 8 bands, 301 irreducible k-points): 9 s on 4 vCPUs (Intel Xeon).", "BoltzTraP2, band interpolation and search for valleys (10 atoms, 8 bands, 301 irreducible k-points): 6 s on 4 vCPUs (Intel Xeon).", "Together these used 15 vCPU-minutes."]}}